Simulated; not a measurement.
{"material": "amorphous Hf₂Y₂O₇ on GaN", "family": "amorphous insulators on GaN and silicon carbide", "design": {"channel": "GaN", "host": "Y", "guest": "Hf", "share": 0.5, "nitrogen": 0}, "what": "one cell of amorphous Hf₂Y₂O₇", "formula": "Hf18Y18O63", "method": "Quenched from the melt with the learned potential PET-MAD, which also gave the vibrations, and relaxed with its cell in r²SCAN (our DFT code). The gap with vibrations is from one snapshot, so its difference from the gap at rest is noisy. A gap is at Γ. It passes over one filled level for every 20 anions, and up to as many empty ones that are spread over fewer than ten atoms. The optical permittivity is from r²SCAN in VASP.", "check_against_measurements": {"summary": "Barriers for holes were compared with 18 photoemission values from three groups, mostly of simple oxides on GaN. A change of insulator within one group's values was 0.63 eV off, against 1.03 eV for predicting no change, but among the metal oxides alone it was hardly better than predicting no change. Barriers for electrons failed the same check (1.6 eV off, no better than no change), and oxynitrides, the interface's own dipole and the other properties are unchecked.", "properties": {"barrier for holes": {"bar": "missed, with an error in a change of 0.63 eV, where 0.5 was allowed and predicting no change gives 1.03", "least_change_taken_as_resolved": "0.65 eV"}}, "failed": {"barrier for electrons": "an error in a change of 1.63 eV, against a bar of 0.50 and 1.60 for predicting no change"}}, "known_limit": "Against 12 measured cases on GaN and SiC, ten of this method's conduction edges were within about 0.8 eV, as often high as low. MgO's was about 3 eV too low, and that of an oxide of Al and Ti 1.5 eV too high. So a change in the barrier for electrons between insulators was no better than predicting none.", "caveats": ["By our own rule, a cell is partly crystallised if its cations' strongest Bragg peak is over half a perfect crystal's. Glassy ones have 0.15 to 0.4 of it, and some lie between.", "The hybrid's gaps of these glasses can miss those of real films by about 2 eV either way. Silica's is 9.9 eV against a measured 8.9 (Afanas'ev and Stesmans, 2000), and MgO's barriers on GaN are 2.3 eV for holes and 0.1 for electrons, against a measured 1.2 and 2.8 (Supardan and colleagues, 2019)."], "quench_ps": 13.8, "partly_crystallised": false, "density_g_cm3": 7.275, "optical_permittivity_zz": 4.022, "gap_ev": {"r2scan": 4.697, "hse06": 5.717, "dielectric_dependent_pbe0": 6.449, "dielectric_dependent_pbe0_with_vibrations": 6.351}, "cations": {"Hf": {"anions_around": 6.222, "median_bond_angstrom": 2.099}, "Y": {"anions_around": 7.056, "median_bond_angstrom": 2.308}}, "largest_force_left_ev_angstrom": 0.038, "structure_from_learned_potential": {"lattice_angstrom": [[10.999, 0.0, 0.0], [0.0, 10.999, 0.0], [0.0, 0.0, 10.999]], "sites_fractional": [["O", 0.6221, 0.6913, 0.5034], ["Hf", 0.8174, 0.137, 0.0779], ["Hf", 0.3902, 0.9347, 0.0195], ["Hf", 0.5737, 0.9747, 0.2803], ["O", 0.3702, 0.7482, 0.0666], ["O", 0.0335, 0.6338, 0.4896], ["O", 0.832, 0.7654, 0.576], ["Hf", 0.9907, 0.9066, 0.2528], ["Hf", 0.2297, 0.6115, 0.7572], ["Y", 0.8353, 0.6353, 0.4125], ["O", 0.9952, 0.794, 0.0751], ["O", 0.9535, 0.4677, 0.3285], ["Hf", 0.1597, 0.1138, 0.0423], ["Y", 0.3255, 0.3163, 0.4939], ["O", 0.8501, 0.0246, 0.224], ["O", 0.3128, 0.3467, 0.8416], ["O", 0.408, 0.7098, 0.6748], ["O", 0.6048, 0.6588, 0.0226], ["Y", 0.5488, 0.2783, 0.2088], ["O", 0.6307, 0.0935, 0.161], ["Y", 0.7655, 0.2766, 0.7551], ["Hf", 0.6667, 0.983, 0.8493], ["O", 0.3759, 0.5684, 0.8703], ["O", 0.8948, 0.7136, 0.8373], ["O", 0.2842, 0.0597, 0.6757], ["Y", 0.7685, 0.6186, 0.7175], ["O", 0.8153, 0.4581, 0.8382], ["Y", 0.8284, 0.1154, 0.4098], ["O", 0.1185, 0.0555, 0.2195], ["Hf", 0.8288, 0.4095, 0.2132], ["O", 0.1754, 0.2957, 0.631], ["O", 0.0066, 0.9687, 0.7053], ["Y", 0.9688, 0.5591, 0.9359], ["O", 0.9823, 0.0807, 0.0043], ["O", 0.6119, 0.8031, 0.229], ["O", 0.2077, 0.5776, 0.1596], ["O", 0.7512, 0.1416, 0.8996], ["Hf", 0.5032, 0.7226, 0.8725], ["O", 0.326, 0.5015, 0.6198], ["O", 0.3793, 0.6399, 0.3726], ["O", 0.828, 0.5477, 0.0862], ["O", 0.2175, 0.1629, 0.4247], ["Y", 0.0915, 0.1162, 0.5939], ["O", 0.0867, 0.3992, 0.9644], ["O", 0.5816, 0.3339, 0.8427], ["O", 0.6864, 0.23, 0.5613], ["Hf", 0.3533, 0.1663, 0.8058], ["O", 0.8094, 0.4781, 0.5582], ["O", 0.6838, 0.9735, 0.4337], ["Hf", 0.6706, 0.8549, 0.577], ["O", 0.9867, 0.9674, 0.4287], ["O", 0.591, 0.5718, 0.8006], ["Y", 0.0293, 0.823, 0.5729], ["O", 0.0816, 0.5039, 0.7336], ["O", 0.4957, 0.3634, 0.3822], ["O", 0.7126, 0.3119, 0.089], ["O", 0.5566, 0.4683, 0.5919], ["O", 0.3681, 0.8566, 0.8456], ["O", 0.559, 0.8908, 0.97], ["Hf", 0.464, 0.4331, 0.7537], ["O", 0.1807, 0.4173, 0.4016], ["O", 0.1731, 0.7701, 0.7054], ["O", 0.1655, 0.1583, 0.8577], ["O", 0.4766, 0.0949, 0.4042], ["O", 0.8693, 0.7714, 0.2777], ["Y", 0.7689, 0.7641, 0.0969], ["Y", 0.0959, 0.2654, 0.2926], ["Y", 0.1771, 0.6094, 0.352], ["Y", 0.2679, 0.9917, 0.3488], ["O", 0.5139, 0.0735, 0.7821], ["Hf", 0.5456, 0.1037, 0.5861], ["Y", 0.656, 0.4688, 0.9748], ["O", 0.4769, 0.4454, 0.1113], ["Hf", 0.1049, 0.3229, 0.8009], ["O", 0.2216, 0.8888, 0.5093], ["Hf", 0.4598, 0.6145, 0.5313], ["O", 0.7968, 0.9215, 0.9704], ["Hf", 0.324, 0.8823, 0.6628], ["O", 0.3575, 0.1114, 0.9856], ["O", 0.9578, 0.2632, 0.7143], ["Hf", 0.6626, 0.3903, 0.4604], ["O", 0.6997, 0.5117, 0.316], ["O", 0.442, 0.2515, 0.6492], ["O", 0.1552, 0.8055, 0.265], ["O", 0.9763, 0.233, 0.4612], ["O", 0.6432, 0.803, 0.7617], ["O", 0.1525, 0.6514, 0.9261], ["Y", 0.9812, 0.8998, 0.891], ["O", 0.4892, 0.9204, 0.5783], ["O", 0.4044, 0.9591, 0.2056], ["O", 0.2231, 0.2659, 0.1323], ["Y", 0.4877, 0.6437, 0.193], ["Y", 0.277, 0.4347, 0.0352], ["Hf", 0.1793, 0.7453, 0.0822], ["O", 0.9298, 0.2593, 0.1701], ["O", 0.7297, 0.2765, 0.326], ["O", 0.1971, 0.9273, 0.015], ["O", 0.7077, 0.018, 0.6675], ["Y", 0.0154, 0.4226, 0.5398]]}, "structure_after_r2scan": {"lattice_angstrom": [[10.974, -0.008, 0.236], [-0.008, 10.968, -0.155], [0.236, -0.155, 11.046]], "sites_fractional": [["O", 0.6104, 0.6868, 0.4875], ["Hf", 0.8142, 0.1325, 0.0799], ["Hf", 0.3927, 0.9458, 0.0226], ["Hf", 0.5655, 0.9886, 0.284], ["O", 0.3717, 0.7586, 0.0557], ["O", 0.0381, 0.6284, 0.4943], ["O", 0.8241, 0.7597, 0.568], ["Hf", 0.978, 0.8999, 0.2484], ["Hf", 0.2348, 0.6168, 0.7517], ["Y", 0.849, 0.6293, 0.4091], ["O", 0.993, 0.795, 0.0743], ["O", 0.9806, 0.4766, 0.3003], ["Hf", 0.1515, 0.1126, 0.0438], ["Y", 0.3326, 0.2985, 0.4961], ["O", 0.8357, 0.0144, 0.221], ["O", 0.3148, 0.3475, 0.8442], ["O", 0.3876, 0.703, 0.6447], ["O", 0.6012, 0.6636, 0.0296], ["Y", 0.5582, 0.2904, 0.2255], ["O", 0.6228, 0.1009, 0.1598], ["Y", 0.7667, 0.272, 0.7622], ["Hf", 0.6735, 0.979, 0.8415], ["O", 0.3722, 0.5765, 0.8653], ["O", 0.8991, 0.7119, 0.8177], ["O", 0.2891, 0.0616, 0.6813], ["Y", 0.7616, 0.6144, 0.7128], ["O", 0.8125, 0.4597, 0.8347], ["Y", 0.8287, 0.1132, 0.4147], ["O", 0.1044, 0.0536, 0.2193], ["Hf", 0.8418, 0.4109, 0.2049], ["O", 0.1809, 0.2879, 0.6337], ["O", 0.9971, 0.9723, 0.7076], ["Y", 0.9658, 0.5635, 0.9249], ["O", 0.979, 0.0728, 0.0025], ["O", 0.5957, 0.8149, 0.2305], ["O", 0.2341, 0.5856, 0.1504], ["O", 0.753, 0.1375, 0.9026], ["Hf", 0.5022, 0.7255, 0.8819], ["O", 0.3383, 0.484, 0.6235], ["O", 0.366, 0.6375, 0.3696], ["O", 0.8277, 0.5488, 0.0824], ["O", 0.2149, 0.153, 0.421], ["Y", 0.0947, 0.1094, 0.5947], ["O", 0.0859, 0.4082, 0.9675], ["O", 0.5795, 0.3344, 0.8488], ["O", 0.6993, 0.2293, 0.5667], ["Hf", 0.3612, 0.1674, 0.8077], ["O", 0.8237, 0.4768, 0.5531], ["O", 0.6729, 0.9806, 0.4354], ["Hf", 0.6603, 0.8457, 0.5665], ["O", 0.9802, 0.9608, 0.4259], ["O", 0.5912, 0.5732, 0.8166], ["Y", 0.0217, 0.8196, 0.5801], ["O", 0.0905, 0.5018, 0.7358], ["O", 0.501, 0.404, 0.4044], ["O", 0.7188, 0.3148, 0.093], ["O", 0.5831, 0.4788, 0.6097], ["O", 0.3734, 0.8588, 0.8393], ["O", 0.5598, 0.8974, 0.9675], ["Hf", 0.4707, 0.4362, 0.7557], ["O", 0.1876, 0.4088, 0.41], ["O", 0.164, 0.7763, 0.714], ["O", 0.1671, 0.1598, 0.8639], ["O", 0.489, 0.1328, 0.407], ["O", 0.8568, 0.7671, 0.2773], ["Y", 0.757, 0.7715, 0.1023], ["Y", 0.0948, 0.2617, 0.2995], ["Y", 0.1679, 0.5925, 0.3418], ["Y", 0.2403, 0.9748, 0.3422], ["O", 0.524, 0.0768, 0.7813], ["Hf", 0.5553, 0.1024, 0.5864], ["Y", 0.6555, 0.4703, 0.9817], ["O", 0.4784, 0.4462, 0.1187], ["Hf", 0.1107, 0.3215, 0.8069], ["O", 0.2059, 0.9028, 0.5198], ["Hf", 0.4573, 0.5881, 0.5116], ["O", 0.7958, 0.9131, 0.9624], ["Hf", 0.3201, 0.8807, 0.6614], ["O", 0.3566, 0.1173, 0.986], ["O", 0.9624, 0.2675, 0.7232], ["Hf", 0.6788, 0.3898, 0.4719], ["O", 0.7218, 0.5004, 0.3222], ["O", 0.4515, 0.2531, 0.6512], ["O", 0.1444, 0.7997, 0.2623], ["O", 0.9759, 0.2332, 0.4689], ["O", 0.6342, 0.7984, 0.7516], ["O", 0.1479, 0.6607, 0.9211], ["Y", 0.986, 0.8911, 0.8856], ["O", 0.4841, 0.9251, 0.5722], ["O", 0.397, 0.97, 0.2108], ["O", 0.2139, 0.2663, 0.133], ["Y", 0.4649, 0.651, 0.1891], ["Y", 0.28, 0.425, 0.0361], ["Hf", 0.1797, 0.7473, 0.0763], ["O", 0.9313, 0.2484, 0.1736], ["O", 0.7322, 0.2712, 0.3299], ["O", 0.2011, 0.9291, 0.019], ["O", 0.7126, 0.0094, 0.6602], ["Y", 0.027, 0.4182, 0.5554]]}, "run_times": ["r²SCAN and HSE06 on the channel's crystal in our DFT code (4 atoms): 11 s on 16 vCPUs (Intel Xeon).", "melt, quench and vibrations of the glass with PET-MAD, 6 runs (99 atoms): 831 to 927 s each on 4 vCPUs (Intel Xeon).", "r²SCAN relaxation of the glass in our DFT code, 6 runs (99 atoms): 112 to 301 s each on 16 vCPUs (AMD EPYC, Intel Xeon).", "levels of the glass in our DFT code, once with HSE06 and twice with dielectric-dependent PBE0, 6 runs (99 atoms): 342 to 863 s each on 16 vCPUs (AMD EPYC, Intel Xeon).", "melt and quench of the insulator on the channel with PET-MAD, 10 runs (276 atoms): 702 to 2,111 s each on 16 vCPUs (AMD EPYC, Intel Xeon).", "r²SCAN relaxation of the stack in our DFT code, 10 runs (366 atoms): 474 to 1,576 s each on 16 vCPUs (AMD EPYC, Intel Xeon)."]}